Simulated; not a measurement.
{"formula": "Ti2Cr4Zn3C3", "space_group": "C2/c", "property": "Bader charges", "method": {"name": "r²SCAN, with Bader's analysis of the density", "program": "our DFT code", "known_error": "In our tests on over 100 crystals, our DFT code's and VASP's mean charges of an element differed by 0.01 e in the median, and by about 0.3 e at most, in perchlorates, where our DFT code's match a calculation with all the electrons."}, "notes": ["A Bader charge is not an oxidation state: in a salt it's usually smaller, and in an alloy it also counts how the atoms share the space.", "Our own script averages the atoms' charges, and gives any maximum of the density on a bond between two like atoms of a non-metal or metalloid to those atoms.", "Electrons between the atoms, as in an electride, count as an atom's unless the density has a maximum there.", "The remaining notes are on the crystal's structure and ground state.", "r²SCAN puts the magnetic metals Cr, Fe and Co too low in energy beside many of their compounds, so one that has been made can seem unstable, most of all where that element is among its competing phases.", "r²SCAN can give a metal moments that are too large, or that the real one lacks, and can choose the wrong order."], "values": {"mean_charges_e": {"Ti": 1.56, "Cr": 0.9, "Zn": -0.53, "C": -1.71}, "mean_basin_volumes_Å3": {"Ti": 10.3, "Cr": 10.1, "Zn": 17.0, "C": 10.5}}, "structure": {"cell": {"a": 8.82, "b": 5.091, "c": 13.13, "beta": 103.1}, "sites": [["Ti", "8f", 0.0476, 0.081, 0.9006], ["Cr", "8f", 0.1094, 0.4125, 0.0774], ["Cr", "8f", 0.226, 0.4186, 0.4226], ["Zn", "4e", 0, 0.459, 0.25], ["Zn", "8f", 0.2291, 0.1448, 0.2509], ["C", "4c", 0.25, 0.25, 0], ["C", "8f", 0.0826, 0.2479, 0.5]], "relaxed_in": "r²SCAN", "starting_structure": "a calculated one from the Open Quantum Materials Database"}, "ground_state": {"method": "r²SCAN", "program": "our DFT code", "energy_above_hull_meV_per_atom": 85, "magnetic_order": "antiferromagnetic"}, "run_times": {"this_property": ["Our DFT code, r²SCAN single point with Bader charges (24 atoms, 300 k-points, spin-polarised): 6.2 min on 16 vCPUs (Intel Xeon)."]}}